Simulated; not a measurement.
{"formula": "NaBiW2O8", "space_group": "I-4", "property": "effective masses", "method": {"name": "r²SCAN without spin–orbit coupling or phonons, as the bare bands' conductivity masses, averaged over each edge's carriers at 300 K", "program": "The DFT code and BoltzTraP2 26.3.1", "known_error": "Without spin–orbit coupling, masses in compounds of Tl, Pb, Bi, Po or At can be far off, and in our tests on two lead chalcogenides were about four times the measured ones or more."}, "notes": ["A carrier's mass is the harmonic mean over directions.", "The distance to the next band is the least at one k-point, among the states within 0.1 eV of the edge.", "Spin–orbit coupling on its heavy atoms can change the masses markedly.", "Values are capped at 50 mₑ. A heavier mass is only rough, and the interpolation's noise can make it far too light.", "Coordinates of k are in the reciprocal axes of the conventional cell.", "The remaining notes are on the crystal's structure and ground state.", "With spin–orbit coupling a gap in r²SCAN is usually too narrow, so it needn't be nearer the real one than the gap without."], "values": {"electron_mass_mₑ": 1.2, "electron_masses_by_direction_mₑ": {"in the ab plane": 0.83, "along c": 23}, "electron_density_of_states_mass_mₑ": 4.9, "effective_density_of_conduction_states_at_300_K_per_cm3": 2.7e+20, "conduction_bottom_at": "near k = (0.49, 0.04, 0)", "distance_to_the_next_conduction_band_eV": 0.74, "hole_mass_mₑ": 1.8, "hole_masses_by_direction_mₑ": {"in the ab plane": 1.2, "along c": "over 50"}, "hole_density_of_states_mass_mₑ": 3.8, "effective_density_of_valence_states_at_300_K_per_cm3": 1.8e+20, "valence_top_at": "zone-boundary point k = (0.5, 0.5, 0.5)", "distance_to_the_next_valence_band_eV": 0.79}, "structure": {"cell": {"a": 5.277, "c": 11.406}, "sites": [["Na", "2a", 0, 0, 0], ["Bi", "2c", 0, 0.5, 0.25], ["W", "2b", 0, 0, 0.5], ["W", "2d", 0, 0.5, 0.75], ["O", "8g", 0.1497, 0.238, 0.4123], ["O", "8g", 0.1572, 0.7395, 0.834]], "relaxed_in": "r²SCAN", "starting_structure": "a calculated one from the Materials Project"}, "ground_state": {"method": "r²SCAN", "program": "dft", "energy_above_hull_meV_per_atom": 0, "magnetic_order": "none"}, "notes_on_the_results": {"notes": ["Holes, whose edge lies at the zone-boundary point k = (0.5, 0.5, 0.5): 1.17 mₑ in the ab plane and 100 along c, with a harmonic mean of 1.75. Their density-of-states mass, with all bands and valleys, is 3.78 mₑ. At the edge's own wavevector, the next band lies 1.04 eV lower. Among the states within 0.1 eV of the edge, that vertical distance falls to about 0.79 eV.", "The remaining notes are on the crystal's structure and ground state.", "Without spin–orbit coupling, a wide gap in r²SCAN of an oxide of Bi is typically within about 10% of the measured edge of absorption."]}, "run_times": {"this_property": ["r²SCAN single point with band energies, 2 runs (12 atoms, 75 k-points): 10 s (bands at 1 k-point) and 29 s (bands at 67 k-points) on 4 vCPUs (Intel Xeon).", "r²SCAN single point with band energies, 4 runs (12 atoms, 75 k-points): from 14 s (bands at 287 k-points) to 33 s (bands at 320 k-points) on 16 vCPUs, summing to 85 s.", "BoltzTraP2, band interpolation and Boltzmann transport (12 atoms, 2 bands, 568 irreducible k-points): 6 s on 4 vCPUs (AMD EPYC).", "Together these used 26 vCPU-minutes."]}}